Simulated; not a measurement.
{"formula": "Sc3InS6", "space_group": "R3", "property": "point defect", "of": {"defect": "Cr on Sc's site", "site": ["Sc", "3a", 0, 0, 0.1958]}, "method": {"name": "r²SCAN supercell at one k-point, searched from several starting structures in PBEsol, corrected for its size, and set against HSE06's band edges", "program": "VASP 6.6.1, with our DFT code for the band edges and the permittivity, and pydefect 0.10.1 for the correction", "known_error": "Twenty-nine levels of Ti to Cu, nearly all in tetrahedral semiconductors, were 0.2 eV from measured ones on average, but both in gaps of over 3.5 eV were 0.8 too high; formation energies were 0.5 eV off for Schottky and Frenkel pairs, nearly all in halides, and a like calculation of neutral oxygen vacancies was 0.8 eV off."}, "notes": ["The remaining notes are on the crystal's structure and ground state.", "The gap in r²SCAN is typically 20 to 30% too narrow, by our tests."], "caution": "Some of these results are doubtful; see the notes after them.", "structure": {"cell": {"a": 6.495, "c": 17.626}, "sites": [["Sc", "3a", 0, 0, 0], ["Sc", "3a", 0, 0, 0.1958], ["Sc", "3a", 0, 0, 0.5049], ["In", "3a", 0, 0, 0.7017], ["S", "9b", 0.0015, 0.69, 0.5972], ["S", "9b", 0.0107, 0.3102, 0.0975]], "relaxed_in": "r²SCAN", "starting_structure": "a calculated one from the Alexandria database"}, "values": {"host_band_gap_eV": 2.4, "stable_charges": [2, 1, 0, -1], "transition_levels": [{"charges": "+2/+1", "above_valence_band_eV": 0.1, "below_conduction_band_eV": 2.3}, {"charges": "+1/0", "above_valence_band_eV": 0.23, "below_conduction_band_eV": 2.17}, {"charges": "0/-1", "above_valence_band_eV": 2.11, "below_conduction_band_eV": 0.29}], "formation_energy_with_fermi_level_at_valence_band_top_eV": {"+3": 0.47, "+2": -0.03, "+1": 0.07, "0": 0.31, "-1": 2.42}, "formation_energy_with_fermi_level_in_mid_gap_eV": 0.31, "growth_for_these_energies": {"favours_the_defect": "most", "chemical_potentials_from_elements_at_0_K_eV": {"Cr": -2.63, "Sc": -5.49}, "in_equilibrium_with": ["the phases into which the crystal would decompose, in its place", "solid Sc₂S₃ from the Materials Project", "solid ScCr₃S₆ from our own calculations"]}, "unpaired_electrons": {"+2": 1, "+1": 2, "0": 3, "-1": 4}, "capture_of_a_carrier": {"charge_before": -1, "captures": "hole", "zero_phonon_line_eV": 2.11, "relaxation_energy_eV": 0.35, "mean_phonon_energy_meV": 34, "huang_rhys_factor": 10.1, "classical_barrier_to_nonradiative_capture_eV": 2.26, "emission_peak_if_radiative_eV": 1.76, "emission_width_at_300_K_eV": 0.34}}, "ground_state": {"method": "r²SCAN", "program": "our DFT code", "energy_above_hull_meV_per_atom": 45, "magnetic_order": "none"}, "notes_on_the_results": {"notes": ["Charges from +3 to −3 were calculated, in a supercell of 50 atoms whose images lie 9.5 Å apart. There, at one mean-value k-point, away from Γ, VASP relaxed 41 defect structures with PBEsol, and then, with r²SCAN, the best at each charge that the defect held. A relaxation stops, often at its first step in the second functional, once it is predicted to gain under 4 meV more in the first or 8 meV in the second, and that gain is counted. One that runs out of steps may have up to 50 meV left. The size correction (after Kumagai and Oba) uses a static permittivity of 20 to 23 by axis. Of three sites it is on the one that is lowest at a charge of +3, by 0.15 and 0.25 eV in PBEsol. Its other charges were started only there, and on another site its levels may differ.", "Aligned by the mean electrostatic potential, HSE06's valence-band top lies 0.33 eV below r²SCAN's, and its conduction-band bottom 0.28 eV above r²SCAN's, whose gap is 1.80 eV with the supercell's settings. Unless it is said below, a deep level stays put while those edges move, so its depth changes by that edge's shift.", "At a charge of +2, with one unpaired electron and 65% of the atoms' spin on one Cr, it has 6 S at 2.26 to 2.56 Å, where Sc had 6 S at 2.55 to 2.63 Å. At a charge of +1, with two unpaired electrons and 78% of the atoms' spin on one Cr, it has 6 S at 2.36 to 2.51 Å, where Sc had 6 S at 2.55 to 2.63 Å. At a charge of 0, with three unpaired electrons and 91% of the atoms' spin on one Cr, it has 6 S at 2.46 to 2.49 Å, where Sc had 6 S at 2.55 to 2.63 Å. At a charge of −1, with four unpaired electrons and 89% of the atoms' spin on one Cr, it has 6 S at 2.48 to 2.60 Å, where Sc had 6 S at 2.55 to 2.63 Å.", "These energies put the crystal 45 meV per atom above its competing phases of other formulas, so it is taken as level with them, which narrows the chemical potentials' range or fixes them.", "At a charge of −1 the defect can capture a hole from the valence-band top, which frees 2.11 eV. The atoms then move, by 1.8 amu^½ Å in mass-weighted distance, and give 0.35 eV to phonons, so the emission peaks at 1.76 eV. Of that relaxation, 0.13 eV is the correction for the cell's size, mostly for the ions' polarisation beyond it. The motion and its forces are only those within the cell. By the forces that set off that motion, the phonons' mean energy is 34 meV, and so the Huang–Rhys factor is 10. That makes the band 0.26 eV wide at half its height in the cold, and 0.34 eV at 300 K. The two states' parabolas cross 2.3 eV up, which is the classical barrier to capture without light. Any error in HSE06's gap passes into these energies. Stiff modes rule the phonons' mean energy, so the Huang–Rhys factor is a lower bound. This isn't the light of a transition within Cr's own d or f shells, which wasn't calculated. In our tests in GaN, this method's emission peaks were 0.15 to 0.9 eV too low.", "Where Cr has a partly filled d or f shell, its levels are less sure, since r²SCAN misplaces such a shell. That near the valence-band top, and at so high a charge, (+2/+1) may not lie in the gap at all, given the error of the correction for the cell's size.", "With the Fermi level at the valence-band top, the formation energy is 9.00 eV at a charge of −3. By these runs that charge is never stable, and in a larger cell the defect may not keep it.", "With the Fermi level less than 0.02 eV above the valence-band top its energy is below zero, so it would form until it had pushed the Fermi level back.", "At a charge of +3, where it isn't stable, the last carriers may be the band's own, which only so small a cell holds near the defect. The level (+2/+1) lies inside r²SCAN's own valence band, and would leave the gap if it moved with that edge to HSE06's. The level (+1/0) lies inside r²SCAN's own valence band, and would leave the gap if it moved with that edge to HSE06's. The charge +1 is stable by only 0.07 eV, which is within this method's error, so it may not be stable at all. Only the nearest neighbours are listed, so longer bonds may be left out. HSE06 often makes so wide a gap too narrow, by a few tenths of an eV or, in the widest, by over 2 eV, so levels may lie further from one edge or both than is given, and one just inside the true gap may be missed. The edges' error also passes into the formation energies of charged states, and of those with a shallow or localised carrier."]}, "run_times": {"this_property": ["Our DFT code, r²SCAN single point (10 atoms, 50 k-points): 7 s on 4 vCPUs (Intel Xeon 6975P-C).", "Our DFT code, HSE06 single point with band energies (10 atoms, 50 k-points, bands at 2 k-points): 57 s on 16 vCPUs (AMD EPYC).", "Our DFT code, r²SCAN single point with band energies (10 atoms, 98 k-points, bands at 4 k-points): 12 s on 4 vCPUs (Intel Xeon Platinum 8259CL).", "Our DFT code, r²SCAN DFPT Γ-point phonons, permittivity and Born charges with their ground state (10 atoms, 81 k-points, further k-points of its own for the field's response): 5 s on one H100 GPU.", "pydefect, finite-size charge corrections, 44 runs: 2 to 3 s each on 4 vCPUs (AMD EPYC), summing to 1.7 min.", "Its runs, timed or not, include those on the perfect crystal, and any on an element, but not those behind its hull of competing phases."]}}